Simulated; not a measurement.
{"formula": "Cs2CuBr3Cl", "space_group": "Immm", "property": "magnetic ground state among collinear orders", "method": {"name": "r²SCAN+rVV10", "program": "dft", "known_error": "On oxides and halides that come out as metals without a U in our tests, it told rightly whether a magnet has a net moment or is an antiferromagnet in 25 of 44, and gave moments to 32 of 38 that have no magnetic order. Its competing phases and elements may have used any of our builds. Put on one zero, their energies agreed within 0.13 meV per atom in nine of ten, but about one magnetic run in fifty ended in another state."}, "notes": ["The moments are spins alone, and a site's is that within a sphere whose radius is about 0.4 of its atom's shortest bond.", "A label such as Br1 counts that element's sites, in the structure's order.", "Without a U, r²SCAN+rVV10 can turn an insulating oxide or halide with moments into a metal.", "r²SCAN+rVV10 can give a metal moments that are too large, or that the real one lacks, and can choose the wrong order."], "caution": "Some of these results are doubtful; see the notes after them.", "structure": {"cell": {"a": 5.238, "b": 5.165, "c": 16.972}, "sites": [["Cs", "4i", 0, 0, 0.3596], ["Cu", "2a", 0, 0, 0], ["Br", "2b", 0, 0.5, 0.5], ["Br", "4i", 0, 0, 0.1465], ["Cl", "2d", 0.5, 0, 0.5]], "relaxed_in": "r²SCAN+rVV10", "starting_structure": "a calculated one from the Alexandria database"}, "values": {"magnetic_order": "ferromagnetic", "kind_of_order_is_decided_in_this_method": false, "net_moment_μB_per_formula_unit": 1.0, "magnetisation_T": 0.051, "site_moments_μB": {"Cu": 0.53, "Br1": 0.11, "Br2": 0.08, "Cl": 0.1}, "spin_polarisation_at_fermi_level_percent": -79, "list_of_orders": [{"order": "spins opposed in none of the Cu–Cu pairs at 5.17 Å, none at 5.24 Å and half at 9.25 Å", "energy_meV_per_magnetic_atom": -0.3}, {"order": "spins opposed in none of the Cu–Cu pairs at 5.17 Å, none at 5.24 Å and all at 9.25 Å", "energy_meV_per_magnetic_atom": -0.2}, {"order": "parallel spins", "energy_meV_per_magnetic_atom": 0}, {"order": "spins opposed in none of the Cu–Cu pairs at 5.17 Å, half at 5.24 Å and 1/4 at 9.25 Å", "energy_meV_per_magnetic_atom": 2.3}, {"order": "spins opposed in all of the Cu–Cu pairs at 5.17 Å, all at 5.24 Å and half at 9.25 Å (0.3 μB on Cu)", "energy_meV_per_magnetic_atom": 52}]}, "ground_state": {"method": "r²SCAN+rVV10", "program": "dft", "energy_above_hull_meV_per_atom": 29}, "notes_on_the_results": {"notes": ["By their coarse meshes of k-points, the list's energies can be several meV off.", "The polarisation is averaged over about 0.1 eV, and is negative since it favours the minority spin.", "The magnetic order is undecided, since the lowest states are too close to rank with confidence. One of them has opposed spins and no net moment, and the values are for another. The pairs that Br or Cl bridges at over 140° are Cu–Cl–Cu at 5.17 Å (180°); and Cu–Br–Cu at 5.24 Å (180°).", "No state is clearly lower than this one, of those found from eight collinear starts. The list's distances and energies, per Cu, are from rougher runs with fewer k-points, on the structure relaxed from parallel spins. With the full k-points, and relaxed only where that promised a gain, the best other state (spins opposed in none of the pairs at 5.17 Å, none at 5.24 Å and all at 9.25 Å) lies 0.1 meV per Cu lower. That is so slight that parallel spins are shown by convention. The list leaves out further states, from +27 up.", "The majority spin has a gap of 3.51 eV, with the Fermi level within 0.05 eV of its lower edge."]}}